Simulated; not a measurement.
{"formula": "Cs3AsO3S", "space_group": "P2_1/m", "property": "spin–orbit splittings at the band edges", "method": {"name": "r²SCAN with spin–orbit coupling", "program": "dft", "known_error": "In our tests on 11 semiconductors with no atom heavier than tellurium, r²SCAN's split-off energies were typically 5% under the measured ones (in Carrier and Wei, arXiv:cond-mat/0403409), while its gaps are usually too narrow, and its spin splittings have had only one test against measurement (Sakano et al., arXiv:1205.3005)."}, "notes": ["The bands, and so the gap, were made self-consistent with spin–orbit coupling, with no atom moved.", "The crystal has an inversion, which with time reversal keeps every level twofold, so no band's spins are split.", "The remaining notes are on the crystal's structure and ground state.", "The gap in r²SCAN+rVV10 is typically 20 to 30% too narrow, by our tests."], "structure": {"cell": {"a": 6.778, "b": 6.322, "c": 9.532, "beta": 98.47}, "sites": [["Cs", "2e", 0.1747, 0.25, 0.0279], ["Cs", "2e", 0.2367, 0.25, 0.5096], ["Cs", "2e", 0.7019, 0.25, 0.2413], ["As", "2e", 0.8139, 0.25, 0.7112], ["O", "2e", 0.7023, 0.25, 0.5406], ["O", "4f", 0.0411, 0.532, 0.2556], ["S", "2e", 0.5891, 0.25, 0.8551]], "relaxed_in": "r²SCAN+rVV10", "starting_structure": "a guess, made by putting other elements into another crystal's structure, and relaxing or resizing it with learned potentials"}, "values": {"r²SCAN_gap_without_the_coupling_eV": 4.16, "r²SCAN_gap_with_the_coupling_eV": 4.15, "valence_top_at": "Γ", "conduction_bottom_at": "Γ", "valence_spin_splitting_meV": 0, "valence_spin_splitting_coefficient_α_eV_Å": 0, "conduction_spin_splitting_meV": 0, "conduction_spin_splitting_coefficient_α_eV_Å": 0}, "ground_state": {"method": "r²SCAN+rVV10", "program": "dft", "energy_above_hull_meV_per_atom": 0, "magnetic_order": "none"}, "notes_on_the_results": {"notes": ["Without the coupling, neither edge is a threefold level that lies clear of the other bands, so no split-off energy is given."]}, "run_times": {"this_property": ["r²SCAN single point (16 atoms, 24 k-points): 12 s on 4 vCPUs (AMD EPYC).", "r²SCAN single point (16 atoms, 96 k-points): 12 s on 16 vCPUs (Intel Xeon).", "r²SCAN single point with band energies (16 atoms, 24 k-points, bands at 72 k-points): 11 s on 16 vCPUs (AMD EPYC).", "r²SCAN single point with band energies (16 atoms, 24 k-points, bands at 11 k-points): 14 s on 4 vCPUs (AMD EPYC).", "r²SCAN+SOC single point with band energies (16 atoms, 24 k-points, with a search for the band edges over many further k-points): 18 s on 16 vCPUs (AMD EPYC).", "Together these used 13 vCPU-minutes."]}}